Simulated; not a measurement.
{"formula": "CsLuS2", "space_group": "P6_3/mmc", "property": "phonon spectrum", "method": {"name": "harmonic phonons by finite displacements in r²SCAN+rVV10", "program": "The DFT code for the forces and phonopy 4.13 for the interpolation, with our own scripts for the force constants and sums", "known_error": "In our tests of r²SCAN on insulators without moments, the highest optical frequency at Γ, without any longitudinal shift, was typically 1.3% from the measured one (91 crystals) and the entropy at 298 K 1.2% (62), with nine in ten within about 6 and 4%, but one soft polar mode was 30% too low."}, "notes": ["The force constants are from frozen waves at 8 distinct wavevectors, on a superlattice that is at least 15 Å across.", "The LO–TO splitting is from Born charges and ε∞ found by perturbation theory with r²SCAN.", "The optical frequencies at Γ are without the shift of the longitudinal modes.", "The sums over the modes are given whether or not the crystal survives to each temperature, and leave out anharmonicity and thermal expansion.", "An instability between the calculated wavevectors could be missed, as could a weak one to a uniform strain.", "The Debye temperature is that of a Debye spectrum with the same mean frequency, and can lie far from the usual one, which rests on the sound waves.", "The dispersion's lines are in the reciprocal axes of the conventional cell, and run from Γ up to the wave that doubles the primitive cell. A point with * is interpolated, which is least sure for the lowest branches, and can make a real mode imaginary. At ζ = 0 the longitudinal modes have their shift for that direction.", "The remaining notes are on the crystal's structure and ground state.", "The gap in r²SCAN+rVV10 is typically 20 to 30% too narrow, by our tests."], "structure": {"cell": {"a": 3.97, "c": 15.961}, "sites": [["Cs", "2c", "1/3", "2/3", 0.25], ["Lu", "2a", 0, 0, 0], ["S", "4f", "1/3", "2/3", 0.5902]], "relaxed_in": "r²SCAN+rVV10", "starting_structure": "a calculated one from the Materials Project"}, "values": {"has_imaginary_modes": false, "highest_frequency_cm-1": 297, "optical_frequencies_at_gamma_cm-1": [37, 37, 51, 51, 62, 62, 74, 95, 110, 178, 178, 180, 180, 219, 219, 220, 220, 241, 289, 293, 294], "highest_longitudinal_frequency_at_gamma_cm-1": 297, "frequencies_at_zone_boundary_cm-1": {"A": [23, 23, 23, 23, 44, 44, 58, 58, 58, 58, 114, 114, 179, 179, 179, 179, 220, 220, 220, 220, 290, 290, 296, 296], "M": [58, 59, 67, 71, 74, 79, 80, 83, 84, 89, 135, 136, 209, 209, 212, 212, 220, 224, 225, 228, 252, 254, 282, 284], "L": [58, 58, 69, 69, 78, 78, 79, 79, 88, 88, 135, 135, 209, 209, 212, 212, 223, 223, 225, 225, 253, 253, 283, 283]}, "dispersion_cm-1": {"(ζ, 0, 0)": {"ζ = 0": [0, 0, 0, 37, 37, 51, 51, 62, 62, 74, 95, 110, 178, 178, 180, 219, 219, 220, 220, 241, 284, 289, 293, 294], "ζ = 1/8*": [27, 28, 46, 48, 52, 52, 54, 64, 71, 79, 92, 106, 183, 184, 213, 215, 216, 219, 219, 243, 276, 282, 289, 289], "ζ = 1/4": [45, 51, 55, 55, 63, 67, 70, 72, 92, 96, 97, 107, 193, 194, 208, 212, 218, 218, 237, 250, 258, 266, 284, 288], "ζ = 3/8*": [54, 58, 65, 66, 70, 75, 77, 81, 87, 95, 124, 126, 202, 202, 211, 215, 216, 216, 234, 241, 253, 255, 283, 286], "ζ = 1/2": [58, 59, 67, 71, 74, 79, 80, 83, 84, 89, 135, 136, 209, 209, 212, 212, 220, 224, 225, 228, 252, 254, 282, 284]}, "(ζ, ζ, 0)": {"ζ = 0": [0, 0, 0, 37, 37, 51, 51, 62, 62, 74, 95, 110, 178, 178, 180, 219, 219, 220, 220, 241, 284, 289, 293, 294], "ζ = 1/6*": [50, 57, 59, 59, 67, 72, 75, 77, 94, 96, 103, 110, 200, 200, 206, 209, 221, 222, 241, 249, 257, 260, 281, 283], "ζ = 1/4": [61, 67, 69, 69, 74, 78, 82, 87, 98, 99, 123, 124, 210, 210, 213, 214, 222, 227, 244, 244, 250, 254, 275, 276], "ζ = 1/3*": [69, 69, 71, 71, 77, 78, 82, 83, 116, 116, 118, 118, 215, 216, 218, 218, 219, 219, 249, 249, 251, 251, 272, 273], "ζ = 1/2": [58, 59, 67, 71, 74, 79, 80, 83, 84, 89, 135, 136, 209, 209, 212, 212, 220, 224, 225, 228, 252, 254, 282, 284]}, "(0, 0, ζ)": {"ζ = 0": [0, 0, 0, 37, 37, 51, 51, 62, 62, 74, 95, 124, 178, 178, 180, 180, 219, 219, 220, 220, 289, 293, 294, 297], "ζ = 1/8*": [6, 6, 11, 36, 36, 52, 52, 62, 62, 71, 98, 124, 178, 178, 180, 180, 219, 219, 220, 220, 289, 293, 294, 297], "ζ = 1/4*": [12, 12, 22, 32, 32, 54, 54, 61, 61, 63, 103, 122, 179, 179, 180, 180, 219, 219, 220, 220, 289, 292, 295, 297], "ζ = 3/8*": [17, 17, 28, 28, 33, 54, 56, 56, 60, 60, 109, 119, 179, 179, 179, 179, 219, 219, 220, 220, 290, 291, 295, 296], "ζ = 1/2": [23, 23, 23, 23, 44, 44, 58, 58, 58, 58, 114, 114, 179, 179, 179, 179, 220, 220, 220, 220, 290, 290, 296, 296]}}, "density_of_states": {"bin_width_cm-1": 20, "percent_of_modes": [0, 1, 8, 21, 11, 4, 4, 0, 0, 3, 18, 8, 10, 4, 6]}, "mean_frequency_cm-1": 157, "mean_frequency_by_element_cm-1": {"Cs": 71, "Lu": 103, "S": 227}, "debye_temperature_of_the_mean_frequency_K": 301, "widest_gap_cm-1": 42, "branch_groups": [{"branches": 12, "range_cm-1": [0, 136], "kinetic_energy_percent": {"Cs": 50, "Lu": 45}}, {"branches": 12, "range_cm-1": [178, 297], "kinetic_energy_percent": {"S": 94}}], "zero_point_energy_meV_per_atom": 29.2, "vibrational_free_energy_meV_per_atom": {"50 K": 28, "100 K": 23, "200 K": 1, "298 K": -32, "600 K": -177, "1000 K": -428}, "vibrational_entropy_J_per_K_mol_atoms": {"50 K": 5.4, "100 K": 14.2, "200 K": 27.7, "298 K": 36.8, "600 K": 53.7, "1000 K": 66.3}, "isochoric_heat_capacity_J_per_K_mol_atoms": {"50 K": 9.0, "100 K": 16.4, "200 K": 22.0, "298 K": 23.5, "600 K": 24.6, "1000 K": 24.8}, "isochoric_specific_heat_at_298_K_J_per_g_K": 0.253, "mean_on_site_force_constant_N_per_m": {"Cs": 43, "Lu": 134, "S": 102}, "rms_displacement_along_one_axis_at_298_K_Å": {"Cs": 0.116, "Lu": 0.084, "S": 0.089}, "rms_displacement_along_one_axis_at_0_K_Å": {"Cs": 0.044, "Lu": 0.034, "S": 0.051}, "rms_displacement_by_axis_at_298_K_Å": {"Cs": {"c": 0.11, "perpendicular to c": 0.119}, "Lu": {"c": 0.088, "perpendicular to c": 0.082}, "S": {"c": 0.089, "perpendicular to c": 0.089}}}, "ground_state": {"method": "r²SCAN+rVV10", "program": "dft", "energy_above_hull_meV_per_atom": 0, "magnetic_order": "none"}, "notes_on_the_results": {"notes": ["The zone's boundary is listed only where a wave doubles the cell. The softest mode there has 53% of its kinetic energy on Lu, 30% on Cs and 17% on S, and moves the atoms mostly perpendicular to c."]}, "run_times": {"this_property": ["r²SCAN+rVV10 single point (8 atoms, 128 k-points): 11 s on 4 vCPUs (AMD EPYC).", "r²SCAN+rVV10 single point, 35 runs: from 7 s (8 atoms, 128 k-points) to 56 s (32 atoms, 32 k-points) on 16 vCPUs (AMD EPYC), summing to 14 min.", "r²SCAN DFPT permittivity and Born charges with their ground state (8 atoms, 72 k-points, further k-points of its own for the field's response): 32 s on 4 vCPUs (AMD EPYC).", "phonopy, phonon spectrum and thermal properties from given force constants (8 atoms): 2 s on 4 vCPUs (AMD EPYC).", "phonopy, phonon density of states from given force constants (8 atoms): 2 s on 4 vCPUs (AMD EPYC).", "phonopy, phonon dispersion from given force constants (8 atoms): 2 s on 4 vCPUs (AMD EPYC).", "Together these used 3.9 vCPU-hours."]}}